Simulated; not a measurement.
{"formula": "Y6Sn2BiTe3", "space_group": "C2/m", "property": "relaxed structure and formation energy", "method": {"name": "r²SCAN+rVV10", "program": "dft"}, "notes": ["A learned potential took the relaxation's first steps, and DFT finished it. No distortion of lower symmetry was looked for, except any that an order of spins or orbitals brings, so the crystal may be unstable against one.", "The values with spin–orbit coupling rest on a further run, with no atom moved. All the others leave it out.", "The hull is built from a list of measured and predicted phases of these elements, in the same method. Most of those were relaxed by a learned potential and then loosely by DFT, which in a few left the potential's cell as it was.", "In our tests the cohesive energies of 22 transition metals missed by 0.4 eV per atom on average, and a compound carries its elements' errors in proportion.", "Without spin–orbit coupling, which lowers free atoms of Tl, Pb, Bi and Po, the cohesive energy is too high.", "The states at the Fermi level are averaged over about 0.1 eV.", "A label such as Y1 counts that element's sites, in the structure's order.", "Our list of phases has no other structure of this formula, so none was compared."], "structure": {"cell": {"a": 19.141, "b": 4.39, "c": 8.785, "beta": 103.16}, "sites": [["Y", "4i", 0.1669, 0, 0.0959], ["Y", "4i", 0.1702, 0, 0.5753], ["Y", "4i", 0.4946, 0, 0.7501], ["Sn", "4i", 0.3332, 0, 0.6665], ["Bi", "2a", 0, 0, 0], ["Te", "2c", 0, 0, 0.5], ["Te", "4i", 0.3353, 0, 0.1661]], "relaxed_in": "r²SCAN+rVV10", "before_relaxation": {"source": "a calculated one from the Alexandria database", "space_group": "C2/m", "cell": {"a": 19.22, "b": 4.412, "c": 8.835, "beta": 103.16}, "sites": [["Y", "4i", 0.1671, 0, 0.0956], ["Y", "4i", 0.1697, 0, 0.5762], ["Y", "4i", 0.4948, 0, 0.749], ["Sn", "4i", 0.3328, 0, 0.6659], ["Bi", "2a", 0, 0, 0], ["Te", "2c", 0, 0, 0.5], ["Te", "4i", 0.3354, 0, 0.1659]]}}, "values": {"formation_energy_eV_per_atom": -1.334, "energy_above_hull_meV_per_atom": 3, "cohesive_energy_eV_per_atom": 4.92, "band_gap_eV": 0.0, "states_at_fermi_level_per_eV_per_atom": 0.2, "unenhanced_sommerfeld_coefficient_mJ_per_K2_per_mol_of_atoms": 0.47, "density_g_per_cm3": 6.3, "volume_Å3_per_atom": 29.95, "magnetic_order": "none", "formation_energy_with_spin_orbit_eV_per_atom": -1.328, "band_gap_with_spin_orbit_eV": 0.0, "states_at_fermi_level_with_spin_orbit_per_eV_per_atom": 0.21, "dimensions_of_bonding": 3, "is_polar": false, "nearest_neighbours_Å": {"Y–Sn": 3.01, "Y–Bi": 3.09, "Y–Te": 3.12}, "neighbours": {"Y1": "2 Sn at 3.03 Å, 1 Bi at 3.11 Å and 3 Te (1 at 3.14 and 2 at 3.17 Å)", "Y2": "3 Sn (1 at 3.04 and 2 at 3.05 Å) and 3 Te (1 at 3.17 and 2 at 3.18 Å)", "Y3": "1 Sn at 3.01 Å, 2 Bi at 3.09 Å and 3 Te (2 at 3.12 and 1 at 3.17 Å)", "Sn": "6 Y at 3.01 to 3.05 Å [octahedron]", "Bi": "6 Y (4 at 3.09 and 2 at 3.11 Å) [octahedron, angles 87 to 93°]", "Te1": "6 Y (4 at 3.12 and 2 at 3.17 Å) [TeY₆ octahedron]", "Te2": "6 Y (1 at 3.14, 3 at 3.17 and 2 at 3.18 Å) [TeY₆ octahedron]"}, "lowest_mixture_of_other_formulas": [{"formula": "Y3SnTe2", "space_group": "C2/c", "share_of_atoms": 0.4, "formation_energy_eV_per_atom": -1.426, "structure_is_from": "Alexandria"}, {"formula": "Y2SnTe", "space_group": "I4_1/amd", "share_of_atoms": 0.4, "formation_energy_eV_per_atom": -1.3, "structure_is_from": "Alexandria"}, {"formula": "Y6Bi5Te", "space_group": "C2/m", "share_of_atoms": 0.2, "formation_energy_eV_per_atom": -1.234, "structure_is_from": "Alexandria"}], "energy_above_that_mixture_meV_per_atom": 3}, "notes_on_the_results": {"notes": ["Through its 3 Te, each Y shares edges with 3 Y, and corners with 9 Y (Y–Te–Y 87 to 180°). That count leaves out Sn and Bi.", "The formation energy is relative to hcp Y (ferromagnetic in r²SCAN+rVV10, unlike the real metal; the moments lower that metal by about 40 meV per Y atom), grey Sn, rhombohedral Bi and trigonal Te.", "No lower state came from starting with parallel spins."], "on_the_method": {"known_error": "On compounds with a large volume per atom in our tests, it missed measured formation enthalpies by 0.06 eV per atom and volumes by 1.7% on average. Its competing phases and elements may have used any of our builds. Put on one zero, their energies agreed within 0.13 meV per atom in nine of ten, but about one magnetic run in fifty ended in another state."}}, "run_times": {"relaxation_and_ground_state": ["The learned potential PET-MAD, first guess at the structure, which DFT may not use (12 atoms): 22 s on 4 vCPUs (AMD EPYC).", "r²SCAN+rVV10 single point (12 atoms, 24 k-points, spin-polarised): 15 s on 4 vCPUs (AMD EPYC).", "r²SCAN+rVV10 single point, 4 runs (12 atoms): from 6 s (96 k-points, light settings) to 14 s (288 k-points) on 16 vCPUs (AMD EPYC), summing to 41 s.", "r²SCAN+rVV10 relaxation (12 atoms, 120 k-points, 5 steps): 16 s on 16 vCPUs (AMD EPYC).", "r²SCAN+rVV10 single point with band energies (12 atoms, 144 k-points, bands at 204 k-points): 18 s on 16 vCPUs (AMD EPYC).", "r²SCAN+rVV10 single point with density of states (12 atoms, 64 k-points, 512-point k-mesh for the density of states): 12 s on 16 vCPUs (AMD EPYC).", "r²SCAN+rVV10+SOC single point with density of states (12 atoms, 64 k-points, 512-point k-mesh for the density of states): 55 s on 16 vCPUs (AMD EPYC).", "Together these used 40 vCPU-minutes."]}}